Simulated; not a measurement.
{"formula": "TiRu4Al3", "space_group": "I4/mmm", "property": "surface energy and work function", "of": {"face": "(1 0 1)", "terminations": ["Ru, with Ti at 0.51 Å beneath it as cut", "Al, with Ru at 0.49 Å, Al at 1.00 Å, Ru at 1.51 Å and Al at 2.00 Å beneath it as cut"]}, "method": {"name": "r²SCAN on a slab", "program": "dft", "known_error": "In our r²SCAN tests, work functions were 0.2 eV too low on average and up to 0.7 (37 faces of 16 crystals), and five elements' mean surface energies within 21% of measurement; compounds' are untested."}, "notes": ["The surface stress is rough: in our test on one face of a metal, it went from 0.8 to 1.9 N/m with the mesh and the thickness.", "The cut breaks 29.6 Ru–Al (2.58 to 2.62 Å), 18.5 Ru–Ru (2.93 to 3.01 Å), 11.1 Ti–Al (3.00 to 3.01 Å), 7.4 Al–Al (3.01 Å) and 7.4 Ti–Ru (2.62 Å) bonds per nm², for the two new faces together.", "The slab's two sides differ, so its energy and stress are their means, and any pair of numbers is in the order of the terminations.", "The slab is bare and stoichiometric. A learned potential (PET-OMat) chose its cut and starting positions, from which r²SCAN relaxed it, with its middle held. A reconstruction may have been missed, and no other thickness was tried."], "values": {"mean_surface_energy_J_per_m2": 2.91, "work_function_eV": [4.15, 4.59], "mean_tensile_surface_stress_averaged_over_directions_N_per_m": 2.5, "outer_atoms_move_out_from_slab_middle_A": [{"Ru": -0.13}, {"Al": -0.2}]}, "structure": {"cell": {"a": 4.256, "c": 11.974}, "sites": [["Ti", "2a", 0, 0, 0], ["Ru", "8g", 0, 0.5, 0.1275], ["Al", "2b", 0, 0, 0.5], ["Al", "4e", 0, 0, 0.2505]], "relaxed_in": "r²SCAN", "starting_structure": "a calculated one from the Alexandria database", "slab": {"atoms": 24, "thickness_A": 12.0, "surface_cell": {"a": 4.26, "b": 6.7, "gamma": 108.5}}}, "ground_state": {"method": "r²SCAN", "program": "dft", "energy_above_hull_meV_per_atom": 0, "magnetic_order": "none"}, "notes_on_the_results": {"notes": ["Another cut of this face gives 2.87 J/m², as the mean of its two sides.", "Another cut of this face gives 2.94 J/m²."]}, "run_times": {"this_property": ["The learned potential PET-OMat, first guess at the structure, which DFT may not use (8 atoms): 11 s on 4 vCPUs (AMD EPYC).", "The learned potential PET-OMat, screening and relaxations of candidate slabs, 4 runs (at most 112 atoms): from 27 s (1 face) to 2.3 min (14 faces) on 16 vCPUs, summing to 4.1 min.", "r²SCAN relaxation in a fixed cell (40 atoms, 36 k-points, cell with vacuum, 5 steps): 87 s on 4 vCPUs (Intel Xeon 6975P-C).", "r²SCAN relaxation in a fixed cell, 4 runs (cell with vacuum): from 19 s (24 atoms, 81 k-points, 4 steps) to 1.7 min (48 atoms, 30 k-points, 6 steps) on 16 vCPUs (AMD EPYC), summing to 3.5 min.", "r²SCAN single point, 9 runs: from 18 s (24 atoms, 169 k-points, cell with vacuum) to 2.3 min (48 atoms, 63 k-points, cell with vacuum) on 16 vCPUs, summing to 6.6 min.", "r²SCAN single point (8 atoms, 1,859 k-points): 45 s on 4 vCPUs (Intel Xeon).", "Together these used 4.0 vCPU-hours.", "These runs were for 5 cuts of its faces together."]}}